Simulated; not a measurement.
{"formula": "Ca2Rh5ZnAs2", "space_group": "P4/mbm", "property": "plasma frequency and Fermi velocity", "method": {"name": "r²SCAN", "program": "The DFT code and BoltzTraP2 26.3.1", "known_error": "In our tests on 28 metals, its plasma frequencies missed the measured ones by 13% in the median and were mostly too high, most of all in the magnets Fe and FeSn, at 1.7 and 2.6 times the measured."}, "notes": ["BoltzTraP2 interpolated the bands from 1124 irreducible k-points. The sums over the Fermi surface are at 300 K, without spin–orbit coupling. The plasma frequency is Drude's, unscreened. All electrons are taken to have one mean free path λ, which isn't calculated. Correlations that make electrons heavier are left out."], "values": {"plasma_frequency_eV": 2.78, "rms_fermi_velocity_1e5_m_per_s": 4.33, "resistivity_times_mean_free_path_1e-16_ohm_m2": 29.5, "lowest_plasma_frequency_eV": 1.6, "highest_plasma_frequency_eV": 4.25, "resistivity_times_mean_free_path_along_best_axis_1e-16_ohm_m2": 13.6, "resistivity_times_mean_free_path_along_worst_axis_1e-16_ohm_m2": 71.3}, "structure": {"cell": {"a": 9.752, "c": 3.457}, "sites": [["Ca", "4g", 0.1717, 0.6717, 0], ["Rh", "2c", 0, 0.5, 0.5], ["Rh", "8j", 0.0673, 0.2056, 0.5], ["Zn", "2a", 0, 0, 0], ["As", "4g", 0.3712, 0.8712, 0]], "relaxed_in": "r²SCAN", "starting_structure": "a calculated one from the Alexandria database"}, "ground_state": {"method": "r²SCAN", "program": "dft", "energy_above_hull_meV_per_atom": 71, "magnetic_order": "none"}, "notes_on_the_results": {"notes": ["The plasma frequency is 1.60 eV in the ab plane and 4.25 along c, with a root mean square of 2.78. On their own k-mesh, these sums have 0.26 states per eV and atom at the Fermi level.", "The resistivity times λ is 71.3 × 10⁻¹⁶ Ω m² in the ab plane and 13.6 along c, with a harmonic mean of 29.5."]}, "run_times": {"this_property": ["r²SCAN single point with band energies, 10 runs (20 atoms, 144 k-points): from 9 s (bands at 36 k-points) to 2.7 min (bands at 320 k-points) on 16 vCPUs, summing to 11 min.", "BoltzTraP2, band interpolation and Boltzmann transport, 5 runs (20 atoms, 10 bands): from 3 s (180 irreducible k-points) to 18 s (1,124 irreducible k-points) on 4 vCPUs, summing to 36 s.", "Together these used 2.9 vCPU-hours."]}}